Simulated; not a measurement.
{"formula": "AgInS2", "space_group": "R-3m", "property": "core-level shift in X-ray photoemission", "of": {"line": "In 3d", "reference": "indium, in space group 139"}, "method": {"name": "r²SCAN without spin–orbit coupling, with a core electron taken out of one atom in a supercell of 64 atoms, and the valence electrons relaxed (ΔSCF). Our own script subtracts the reference crystal's result", "program": "VASP 6.6.1, with our DFT code and pydefect 0.10.1 for a charged supercell's images", "known_error": "In our tests on 31 lines of mostly covalent crystals with a gap and no oxygen or halogen, it missed the measured shifts by 0.3 eV on average, usually too high, and by about 0.9 in diamond, AlN and ZnS, while in ionic oxides most shifts were about 1 eV too high."}, "notes": ["The hole leaves the supercell charged. The screening part includes a correction of +0.20 eV for its periodic images, with the electrons' permittivity of 9.4 to 9.5 that our DFT code gives in r²SCAN.", "Counted from the valence band's top, as the known error's measurements of such crystals are too, a shift tells as much of that top as of the atom's charge. Counted from the Fermi level, as most spectra are, the line would lie higher by up to that top's real distance from the conduction band. The top is r²SCAN's, whose error differs between kinds of state, so a small shift between two crystals with unlike tops may be the functional's.", "A positive shift is a higher binding energy than the reference's. The initial-state part is from the level's depth in the ground state, and the screening part is positive where the hole is screened less well than in the reference. Satellites, vibrations and surfaces are left out.", "The level's depth is from the crystal's own cell, and the screening part from two runs of the supercell with the same settings, with the hole and without. There the hole's atom is a species of its own, and the others may have softer PAW files.", "The reference was calculated at its measured structure.", "The remaining notes are on the crystal's structure and ground state.", "The measured crystal that matches it was made under high pressure, and may be only metastable at normal pressure.", "A real form can lie above another if it is made at high pressure or temperature. DFT can also misrank two forms, as r²SCAN puts rutile above anatase, and hcp Co above bcc.", "r²SCAN puts Cu's and Ag's filled d levels too high, so such a compound's gap is typically 0.6 to 1.1 eV too narrow, and can close."], "values": {"binding_energy_from_the_valence_band_top_eV": 444.02, "binding_energy_shift_eV": 0.12, "initial_state_part_eV": -0.58, "screening_part_eV": 0.7, "counted_from": "the valence band's top", "reference_counted_from": "the Fermi level"}, "structure": {"cell": {"a": 3.787, "c": 19.266}, "sites": [["Ag", "3a", 0, 0, 0], ["In", "3b", 0, 0, 0.5], ["S", "6c", 0, 0, 0.2442]], "relaxed_in": "r²SCAN", "starting_structure": "a calculated one from the Materials Project"}, "ground_state": {"method": "r²SCAN", "program": "our DFT code", "energy_above_hull_meV_per_atom": 44, "magnetic_order": "none"}, "notes_on_the_results": {"notes": ["The remaining notes are on the crystal's structure and ground state.", "The crystal lies 44 meV per atom above another structure of this formula, a measured one (COD 1509402) in space group I-42d."]}, "run_times": {"this_property": ["Our DFT code, r²SCAN DFPT permittivity and Born charges with their ground state (4 atoms, 500 k-points, 2,916-point k-mesh for the density and further k-points of its own for the field's response): 17 s on 16 vCPUs (AMD EPYC).", "pydefect, image-charge correction: 2 s on 4 vCPUs (AMD EPYC).", "Its runs, timed or not, include those on its reference."]}}